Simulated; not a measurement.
{"formula": "BaAg2AsTe4", "space_group": "I222", "property": "orbital make-up of the electronic states", "method": {"name": "r²SCAN+rVV10, with Löwdin's projections of the states", "program": "our DFT code", "known_error": "In our tests on 61 crystals, our DFT code and VASP agreed within 0.05 eV on a centre and 1 point on a share nine times in ten, but another choice of orbitals often changes a share by 10 to 60% of itself, and typically moves a centre by 0.1 eV, or by 0.3 for an early metal's d and 0.7 for a metal's p."}, "notes": ["Our DFT code projects the states on free atoms' orbitals, made orthogonal by Löwdin's method, and our own script averages over energy, so counts and shares are approximate.", "A shell's centre is the mean energy of the middle 80% of its filled states, over all its element's atoms, and its marks are the means around their 10% and 90% points. Its count includes its share of the bonds, so a formally empty shell has one too.", "Energies are from the Fermi level, and states are counted down to −12 eV, or −17 for Ba 5p, As 4s, As 4p, Te 5s and Te 5p. A shell may have gaps between its marks, so its centre is a mean and needn't be a level. Weight in a distant band can pull a mark far out, and the centre too.", "Densities of states are of both spins, and are converged to about 5%, except beside narrow peaks and in dips. Those at the Fermi level are averaged over about 0.1 eV, so beside a steep edge they take in its tail.", "The rest of the states lies in shells that aren't named, such as most elements' outer s, or in no orbital, as between the atoms. Most metals' empty p shells aren't projected on, so their neighbours' counts and shares take in part of that weight.", "The empty d shell of Ba is projected on for the shares, and not for the counts.", "The d shell of Ba is wide enough to take in part of the neighbours' states, so its weight at the Fermi level can be too high.", "These states are calculated without spin–orbit coupling, which would split Ba 5p and Te 5p."], "values": {"filled_shells": {"Ag 4d": {"electrons_per_atom": 9.9, "centre_eV": -4.37, "lower_mark_eV": -5.2, "upper_mark_eV": -3.1}, "Ba 5p": {"electrons_per_atom": 6.0, "centre_eV": -13.69, "lower_mark_eV": -13.9, "upper_mark_eV": -13.0}, "As 4s": {"electrons_per_atom": 1.8, "centre_eV": -11.54, "lower_mark_eV": -13.8, "upper_mark_eV": -4.1}, "As 4p": {"electrons_per_atom": 3.0, "centre_eV": -4.78, "lower_mark_eV": -10.3, "upper_mark_eV": -2.6}, "Te 5s": {"electrons_per_atom": 1.9, "centre_eV": -11.2, "lower_mark_eV": -12.8, "upper_mark_eV": -7.6}, "Te 5p": {"electrons_per_atom": 4.6, "centre_eV": -2.74, "lower_mark_eV": -5.3, "upper_mark_eV": -0.9}}, "states_at_the_fermi_level_per_eV_per_atom": 0.42, "mean_states_per_eV_per_atom_in_ranges_from_the_fermi_level": {"−1.5 to 0 eV": 0.45, "−0.3 to 0 eV": 0.37, "0 to 0.3 eV": 0.35, "0 to 1.5 eV": 0.22}, "shares_at_the_fermi_level_percent": {"Te 5p": 72, "As 4s": 11, "Ag 4d": 5, "Ba 5d": 3, "As 4p": 2, "Te 5s": 1, "the rest": 6}, "states_at_the_fermi_level_per_eV_per_atom_of_its_element": {"Ag 4d": 0.088, "Ba 5d": 0.1, "As 4s": 0.35, "As 4p": 0.071, "Te 5s": 0.01, "Te 5p": 0.6}}, "structure": {"cell": {"a": 7.488, "b": 7.873, "c": 8.696}, "sites": [["Ag", "4i", 0, 0, 0.3311], ["Ba", "2b", 0.5, 0, 0], ["As", "2d", 0, 0.5, 0], ["Te", "8k", 0.2037, 0.2975, 0.1771]], "relaxed_in": "r²SCAN+rVV10", "starting_structure": "a calculated one from the Alexandria database"}, "ground_state": {"method": "r²SCAN+rVV10", "program": "our DFT code", "energy_above_hull_meV_per_atom": 97, "magnetic_order": "none"}, "notes_on_the_results": {"notes": ["Within 1.5 eV of the Fermi level the density of states, per eV and atom and averaged over about 0.1 eV, is highest (0.96) at −1.45 eV. Unaveraged, it is under 0.002, as in a gap or a very light band, from about +0.58 to +0.93 eV."]}, "run_times": {"this_property": ["Our DFT code, r²SCAN+rVV10 single point with density of states, 2 runs (8 atoms, 7×7×7 k-mesh, 12×12×12 k-mesh for the density of states): 41 to 51 s each on 16 vCPUs (AMD EPYC).", "Of these, the runs added for the analysis of the shells (methods run: r²SCAN+rVV10) used 11 vCPU-minutes.", "Of these, the runs added for the analysis of the Fermi level (methods run: r²SCAN+rVV10) used 14 vCPU-minutes.", "A calculation may also rest on runs that weren't added for it."]}}